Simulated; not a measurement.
{"formula": "Ba8AuP5", "space_group": "I-4", "property": "Mössbauer parameters", "of": {"nucleus": "197Au"}, "method": {"name": "r²SCAN+rVV10", "program": "dft", "known_error": "Those of linear gold(I) were 11 to 38% too small, and those of square-planar gold(III) up to 1.9 mm/s off, most of all where the measured one is near zero."}, "notes": ["Spin–orbit coupling is left out, which can move the gradients at and beside Au. In our tests it moved some heavy elements' by next to nothing, and Bi's in Bi₂Se₃ by over half.", "The line was fitted to shifts from −1.47 to +2.45 mm/s, so one outside that range may be further off.", "The remaining notes are on the crystal's structure and ground state.", "The gap in r²SCAN+rVV10 is typically 20 to 30% too narrow, by our tests.", "With spin–orbit coupling a gap in r²SCAN+rVV10 is usually too narrow, so it needn't be nearer the real one than the gap without."], "values": {"sites": {"Au": {"isomer_shift_mm_per_s": null, "quadrupole_splitting_mm_per_s": 0.03, "Vzz_1e21_V_per_m2": 0.33, "asymmetry": 0, "Vzz_axis": "along c"}}}, "structure": {"cell": {"a": 9.784, "c": 9.695}, "sites": [["Ba", "8g", 0.0666, 0.1879, 0.3138], ["Ba", "8g", 0.0791, 0.3327, 0.9425], ["Au", "2a", 0, 0, 0], ["P", "2c", 0, 0.5, 0.25], ["P", "8g", 0.1307, 0.2548, 0.6254]], "relaxed_in": "r²SCAN+rVV10", "starting_structure": "a calculated one from the Alexandria database"}, "ground_state": {"method": "r²SCAN+rVV10", "program": "dft", "energy_above_hull_meV_per_atom": 0, "magnetic_order": "none"}, "notes_on_the_results": {"notes": ["The parameters are for atoms at rest. Velocities are for the γ ray of 77.3 keV. The splitting has the sign of eQVzz, for the ground level's tabulated quadrupole moment Q of +547 mb (Stone, IAEA, INDC(NDS)-0833, 2021).", "At Au the isomer shift comes out as +8.86 mm/s.", "By Löwdin's projections in the DFT code, Au's d orbitals hold 9.78 electrons, and dxy + dx²−y² − (dxz + dyz)/2 − dz² is 0.00, with z along the axis of Vzz. These counts move charge from anions to cations, so they compare only between sites with like neighbours, and to about 0.03 electron. A positive imbalance makes Vzz more positive, but uneven p orbitals, which aren't counted, often outweigh it.", "The isomer shift is against a source in Pt, from the density at the nucleus by a straight line that is fitted to the measured shifts of 12 sites. It misses those by nearly a fifth of their range, so the shift isn't given as a value."]}, "run_times": {"this_property": ["r²SCAN+rVV10 single point with electric field gradients (14 atoms, 96 k-points): 23 s on 4 vCPUs (Intel Xeon).", "r²SCAN+rVV10 single point (14 atoms, 96 k-points): 19 s on 16 vCPUs (AMD EPYC).", "Together these used 6.6 vCPU-minutes."]}}